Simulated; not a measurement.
{"formula": "C17H10ClF4N3", "space_group": "P-1", "property": "orbital make-up of the electronic states", "method": {"name": "r²SCAN+rVV10, with Löwdin's projections of the states", "program": "our DFT code", "known_error": "In our tests on 61 crystals, our DFT code and VASP agreed within 0.05 eV on a centre and 1 point on a share nine times in ten, but another choice of orbitals often changes a share by 10 to 60% of itself, and typically moves a centre by 0.1 eV, or by 0.3 for an early metal's d and 0.7 for a metal's p."}, "notes": ["Our DFT code projects the states on free atoms' orbitals, made orthogonal by Löwdin's method, and our own script averages over energy, so counts and shares are approximate.", "A shell's centre is the mean energy of the middle 80% of its filled states, over all its element's atoms, and its marks are the means around their 10% and 90% points. Its count includes its share of the bonds, so a formally empty shell has one too.", "Energies are from the valence-band top, and states are counted down to −12 eV. A shell may have gaps between its marks, so its centre is a mean and needn't be a level. Weight in a distant band can pull a mark far out, and the centre too.", "The shares of the highest filled and the lowest empty state are means over any states that are degenerate with them. Those within 0.3 eV can differ, since a flatter band nearby can outweigh that state.", "The rest of the states lies in shells that aren't named, such as most elements' outer s, or in no orbital, as between the atoms.", "The remaining notes are on the crystal's structure and ground state.", "In a crystal of molecules, the gap in r²SCAN+rVV10 was typically 35 to 45% narrower than by G₀W₀ in our tests."], "caution": "Some of these results are doubtful; see the notes after them.", "structure": {"cell": {"a": 6.679, "b": 8.97, "c": 13.25, "alpha": 70.45, "beta": 79.75, "gamma": 75.9}, "sites": [["C", "2i", 0.004, 0.2172, 0.4674], ["C", "2i", 0.0385, 0.7567, 0.3548], ["C", "2i", 0.0723, 0.7607, 0.8357], ["C", "2i", 0.0724, 0.9267, 0.8099], ["C", "2i", 0.1019, 0.9506, 0.1654], ["C", "2i", 0.1025, 0.8063, 0.4306], ["C", "2i", 0.1316, 0.3186, 0.6096], ["C", "2i", 0.1471, 0.7856, 0.2441], ["C", "2i", 0.2146, 0.9719, 0.0686], ["C", "2i", 0.212, 0.6421, 0.1996], ["C", "2i", 0.2277, 0.3348, 0.506], ["C", "2i", 0.2556, 0.6879, 0.0787], ["C", "2i", 0.3705, 0.8298, 0.052], ["C", "2i", 0.3733, 0.6927, 0.2394], ["C", "2i", 0.4066, 0.7093, 0.7657], ["C", "2i", 0.4113, 0.8719, 0.7371], ["C", "2i", 0.4862, 0.2315, 0.8564], ["H", "2i", 0.1162, 0.7203, 0.0377], ["H", "2i", 0.1489, 0.5354, 0.2439], ["H", "2i", 0.1885, 0.0845, 0.0041], ["H", "2i", 0.3599, 0.5869, 0.0559], ["H", "2i", 0.3554, 0.3249, 0.8714], ["H", "2i", 0.4334, 0.6257, 0.3158], ["H", "2i", 0.4262, 0.1353, 0.8458], ["H", "2i", 0.4544, 0.8561, 0.9717], ["H", "2i", 0.4497, 0.0831, 0.3037], ["H", "2i", 0.4598, 0.3776, 0.2522], ["N", "2i", 0.166, 0.2859, 0.436], ["N", "2i", 0.2348, 0.6546, 0.8153], ["N", "2i", 0.2467, 0.9783, 0.7592], ["Cl", "2i", 0.1505, 0.3167, 0.1052], ["F", "2i", 0.058, 0.8343, 0.6031], ["F", "2i", 0.2069, 0.3713, 0.675], ["F", "2i", 0.2645, 0.8797, 0.4051], ["F", "2i", 0.395, 0.4022, 0.4744]], "relaxed_in": "r²SCAN+rVV10", "starting_structure": "a measured one from the Crystallography Open Database"}, "values": {"filled_shells": {"C 2p": {"electrons_per_atom": 2.6, "centre_eV": -5.17, "lower_mark_eV": -9.8, "upper_mark_eV": -1.1}, "H 1s": {"electrons_per_atom": 0.7, "centre_eV": -5.47, "lower_mark_eV": -9.4, "upper_mark_eV": -2.2}, "N 2p": {"electrons_per_atom": 3.5, "centre_eV": -4.22, "lower_mark_eV": -10.0, "upper_mark_eV": -1.2}, "Cl 3p": {"electrons_per_atom": 5.1, "centre_eV": -3.26, "lower_mark_eV": -6.7, "upper_mark_eV": -1.4}, "F 2p": {"electrons_per_atom": 5.2, "centre_eV": -6.51, "lower_mark_eV": -9.6, "upper_mark_eV": -3.9}}, "shares_within_0.3_eV_of_the_valence_band_top_percent": {"C 2p": 87, "Cl 3p": 6, "N 2p": 4, "H 1s": 1, "the rest": 3}, "shares_within_0.3_eV_of_the_conduction_band_bottom_percent": {"N 2p": 47, "C 2p": 47, "H 1s": 1, "Cl 3p": 1, "the rest": 5}, "shares_of_the_highest_filled_state_percent": {"C 2p": 89, "Cl 3p": 5, "N 2p": 3, "H 1s": 1, "the rest": 2}, "shares_of_the_lowest_empty_state_percent": {"N 2p": 48, "C 2p": 45, "F 2p": 1, "H 1s": 1, "the rest": 5}}, "ground_state": {"method": "r²SCAN+rVV10", "program": "our DFT code", "energy_above_hull_meV_per_atom": 376, "magnetic_order": "none"}, "notes_on_the_results": {"notes": ["What a shell has below the lowest energy that is counted, as in the 2s bands of N, O and F, is left out, so its count can be short. That limit may run through a band here, so the marks and centres of N 2p may depend on it."]}, "run_times": {"this_property": ["Our DFT code, r²SCAN+rVV10 single point with density of states (70 atoms, 36 k-points, 315-point k-mesh for the density of states): 5.7 min on 16 vCPUs (Intel Xeon)."]}}